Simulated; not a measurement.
{"formula": "SrSn2Bi2", "space_group": "P2_1/m", "property": "optical response and colour of a metal", "method": {"name": "r²SCAN+rVV10", "program": "dft", "known_error": "In our tests on 21 metals, its reflectance near 633 nm missed the measured one by 4 percentage points in the median, but by 19 to 28 in copper, TiN and AuAl₂, and in an earlier test by 38 in VN."}, "notes": ["The spectrum is that of independent particles, without local fields or spin–orbit coupling. The free electrons' damping isn't calculated, but taken as 0.1 eV. The transitions between bands are smeared by 0.1 eV, and their lifetimes, which would smooth peaks and dips, are left out.", "A reflectance is a flat surface's at normal incidence, and the colour is that of its mirror reflection in daylight. They and ε are means over polarisations. The film is free-standing and has that mean ε, and the sunlight is AM1.5G. The sphere is far smaller than the wavelength, and a value for a range is a mean over photon energy.", "The lowest plasmon is taken as the first energy at which ε₁ rises through zero with an ε₂ under 2, or under 5 if that zero is sharp. The strongest peak of energy loss can lie far higher. Over 8 eV ε₁ often grazes zero, so the plasmon can be many eV wide, and another zero could have counted. Its energy hasn't been tested against measurement."], "caution": "The crystal's structure or ground state is in some doubt; see the notes after the results.", "values": {"unscreened_plasma_energy_of_free_electrons_eV": 3.15, "least_unscreened_plasma_energy_over_polarisations_eV": 2.33, "polarisation_of_plasmon_and_onset": "in the direction in which the crystal conducts best", "lowest_plasmon_eV": 12.9, "interband_onset_eV": null, "reflectance_percent": {"450 nm": 67, "550 nm": 64, "633 nm": 66, "650 nm": 67}, "permittivity_at_633_nm": {"ε1": -11, "ε2": 27}, "interband_ε2": {"0.5 eV": 61, "0.75 eV": 61, "1 eV": 55, "1.25 eV": 48, "1.5 eV": 42, "2 eV": 26, "3 eV": 13, "5 eV": 5.1}, "plasmonic_quality_−ε1/ε2_at_633_nm": 0.39, "colour_CIELAB": {"L*": 84, "a*": 2, "b*": -1, "C*": 2}, "sunlight_absorbed_by_an_opaque_piece_percent": 34, "daylight_through_a_10_nm_film_percent": 17, "width_of_hyperbolic_range_eV": 0.0, "absorption_of_a_small_sphere_in_water_um2_per_um3": {"400 to 700 nm": 11, "700 to 1350 nm": 3.1}, "mean_interband_ε2_from_800_to_2500_nm": 53}, "structure": {"cell": {"a": 5.311, "b": 4.535, "c": 13.318, "beta": 101.08}, "sites": [["Sr", "2e", 0.1227, 0.25, 0.2947], ["Sn", "2e", 0.5354, 0.25, 0.1043], ["Sn", "2e", 1.0865, 0.25, 0.9303], ["Bi", "2e", 0.3931, 0.25, 0.7322], ["Bi", "2e", 0.6989, 0.25, 0.487]], "relaxed_in": "r²SCAN+rVV10", "starting_structure": "a calculated one from the Alexandria database"}, "ground_state": {"method": "r²SCAN+rVV10", "program": "dft", "energy_above_hull_meV_per_atom": 90, "magnetic_order": "none"}, "notes_on_the_results": {"notes": ["The free electrons' plasma energy is 3.15 eV (3.9 along b, 3.0 at 37° from c and 2.3 at 48° from a). The plasmon is given for light polarised in the direction in which the crystal conducts best. With the transitions between bands, the lowest plasmon lies at 12.90 eV, where that polarisation's ε₁ rises through zero and ε₂, with the free electrons' part, is 0.37.", "For light polarised in the direction in which the crystal conducts best, the ε₂ of the transitions between bands is already over 1 at 0.3 eV, the lowest energy that is looked at, so no onset is given. A clear window, in which it stays under 1 just above the plasmon, is looked for only where the plasmon lies under 5 eV.", "At 633 nm, by axis, ε is −22 + 30i at 12° from c, −14 + 26i along b and 4.4 + 26i at 23° from a. Depending on the polarisation, the reflectance runs from 55 to 75%, a contrast of 19 points by the unrounded values.", "The absorption of a small sphere of it in water has no strong, clear peak between 0.5 and 5 eV, but rises to 103 μm² per μm³ by 5 eV. The sphere's plasmon needs ε₁ near −3.5 and a small ε₂.", "From 0.36 eV to 2.37 eV, ε₁ is negative for one polarisation and positive for another. But to count as hyperbolic it has to be larger in size than ε₂ in both, and no such range is 0.05 eV wide. Within that stretch it comes nearest at 1.48 eV, where ε is −20 + 41i along b and 14 + 28i at 32° from a.", "The remaining notes are on the crystal's structure and ground state.", "The crystal's relaxation moved far from the starting structure.", "Another structure of this formula, one built by analogy with a form of SrSn₂As₂, in space group R-3m, lies 34 meV per atom below the crystal."]}, "run_times": {"this_property": ["r²SCAN+rVV10 single point with independent-particle optics (10 atoms, 192 k-points, 165 bands, k·p interpolation between the k-points): 1.7 min on 16 vCPUs (Intel Xeon)."]}}